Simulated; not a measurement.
{"pair": "Li–Y", "atomic_numbers": [3, 39], "series": ["Short-range repulsion between Li and another atom", "Short-range repulsion between Y and another atom"], "about": "The energy of two neutral atoms as they're pushed together, over that of the separate atoms in the same method. It sets how an ion scatters and slows in plasma etching, sputtering and implantation. Each value is that of the lowest electronic state found with the nuclei at rest. A real collision can be too fast to stay in that state, and can eject electrons, and in a solid the neighbours change the last few eV.", "method": "All-electron calculations in PySCF, spin-unrestricted, with scalar relativity (spin-free X2C), Gaussian nuclei, density fitting and no spin–orbit coupling. The basis is Dyall's uncontracted all-electron triple-zeta one, to which we added even-tempered diffuse functions, and d and f functions in its gaps. It has no counterpoise correction. Of the functionals, r²SCAN is the main one, and only ωB97M-V has a term for dispersion.", "search": "At each distance r²SCAN searched the spins and the numbers of filled σ, π, δ and φ orbitals, in the like double-zeta basis, with real orbitals and the symmetry C2v. It moved one electron at a time, tried the neighbouring distances' configurations and orbitals, and tried opposite spins on the two atoms. The other methods ranked up to twelve of its configurations within 2 eV of its lowest, in that basis. Its own lowest few and each of theirs were then run in the triple-zeta basis, where each method gives its lowest. They all start from r²SCAN's orbitals, so they can miss a state that it puts higher or lacks, as where Hartree–Fock would part the two spins further, or slide into another of the same symmetry. No solution's stability was tested, so one may be a saddle point, and too high. For each free atom, up to eight within 2 eV were run in every method. A d-block atom was also run from every high-spin filling of its s and d orbitals, and of their hybrids. Under about 100 eV, Hartree–Fock then made a like search of its own for the pair, and gives the lower of its two results. MP2 and CCSD(T) weren't run on that search's states.", "correlated_methods": "CCSD(T) is unrestricted MP2 in the triple-zeta basis, plus the difference between CCSD(T) and MP2 in the double-zeta one, without its highest empty orbitals. For the pair it's the lowest over the configurations that are lowest in r²SCAN, ωB97M-V or MP2. A run with an amplitude over 0.6 has broken down, and isn't counted, for the pair or for an atom. CCSD(T) also needs the same Hartree–Fock determinant in both bases. So under 100 eV it isn't given where a jump in the difference between their MP2 correlation energies suggests otherwise, as at about 0.2% of points. MP2 and CCSD(T) correlate the outer 32 of the 42 electrons, and are given only at distances where a gap still lies between those and the rest. In MP2 tests of four heavy pairs that freeze shallow shells, that raised the repulsion by up to 4% at 20 to 110 eV, and by up to 16% at a few eV.", "formulas": "ZBL, Kr–C and Molière aren't calculations of this pair. They're the general screened Coulomb formulas that simulators of sputtering and implantation use, with the last two on Firsov's screening length, as in SDTrimSP's manual (Mutzke et al., report IPP 2019-02).", "numerical_checks": "A sample of 89 pairs was searched again, about twice as widely. Atoms with open d shells are the hardest to search, and there is one such atom in 39 of those pairs, and two in 14. Of the sample's 1845 distances, the second search was over 0.05 eV lower at 5 (at worst by 0.08 eV, for Mg–La at 2.2 Å, or 4% of its energy of 2.11 eV), and the first at 4 (at worst by 0.12 eV, for Br–Zr at 2 Å, or 7.1% of its energy of -1.67 eV). At 24 test geometries of 12 pairs, a much finer grid, exact integrals on the same density, and dropping fewer nearly dependent functions each moved r²SCAN's repulsion by at most 0.004 eV, and at most 0.7%.", "lab_check": "This sort of pair hasn't been checked against measurements, which we have only for pairs of noble gases. Pairs of noble gases missed our check against 26 curves of 14 pairs, which were fitted to the scattering of fast beams between 1954 and 1974, and mostly come from one review (Leonas, Sov. Phys. Usp. 15, 266 (1973)). At the middles of those curves, from 0.4 to 78 eV, r²SCAN's closest approach is off by a mean 5.4% (the mark was 5%, the signed mean is +3.7% and the worst 13%), CCSD(T)'s by 5.4% and the ZBL formula's by 9.7%. In its changes between pairs, of a mean 0.61 Å, r²SCAN is off by 21% (the mark was a third), with the right sign in 219 of the 222 over 0.1 Å.", "doubts": ["Some of these results are doubtful; see the notes after them."], "free_atoms_in_r²SCAN": {"Li": {"spin": 1, "highest_filled_level_eV": -3.26}, "Y": {"spin": 1, "highest_filled_level_eV": -3.2}}, "energies_eV": [{"distance_Å": 0.1, "r²SCAN": 8117.8, "LDA": 8114.4, "PBE0": 8117.0, "ωB97M-V": 8118.5, "Hartree–Fock": 8121.1, "MP2": 8118.3, "CCSD(T)": 8118.4, "ZBL": 8283.5, "Kr–C": 8279.7, "Molière": 7909.3}, {"distance_Å": 0.125, "r²SCAN": 5621.0, "LDA": 5617.8, "PBE0": 5620.2, "ωB97M-V": 5621.6, "Hartree–Fock": 5624.0, "MP2": 5621.3, "CCSD(T)": 5621.4, "ZBL": 5760.0, "Kr–C": 5740.6, "Molière": 5494.0}, {"distance_Å": 0.15, "r²SCAN": 4067.8, "LDA": 4065.0, "PBE0": 4067.2, "ωB97M-V": 4068.4, "Hartree–Fock": 4070.6, "MP2": 4067.9, "CCSD(T)": 4068.0, "ZBL": 4204.0, "Kr–C": 4185.8, "Molière": 4012.0}, {"distance_Å": 0.2, "r²SCAN": 2352.7, "LDA": 2350.2, "PBE0": 2352.3, "ωB97M-V": 2353.3, "Hartree–Fock": 2355.5, "MP2": 2352.8, "CCSD(T)": 2352.9, "ZBL": 2459.0, "Kr–C": 2457.3, "Molière": 2367.5}, {"distance_Å": 0.25, "r²SCAN": 1513.0, "LDA": 1510.1, "PBE0": 1512.7, "ωB97M-V": 1513.8, "Hartree–Fock": 1516.4, "MP2": 1513.3, "CCSD(T)": 1513.5, "ZBL": 1559.8, "Kr–C": 1572.0, "Molière": 1532.4}, {"distance_Å": 0.3, "r²SCAN": 1047.6, "LDA": 1044.3, "PBE0": 1047.5, "ωB97M-V": 1048.7, "Hartree–Fock": 1052.2, "MP2": 1048.5, "CCSD(T)": 1048.8, "ZBL": 1044.2, "Kr–C": 1063.3, "Molière": 1056.6}, {"distance_Å": 0.35, "r²SCAN": 752.3, "LDA": 749.1, "PBE0": 752.3, "ωB97M-V": 753.4, "Hartree–Fock": 757.2, "MP2": 753.5, "CCSD(T)": 753.9, "ZBL": 727.3, "Kr–C": 747.8, "Molière": 762.4}, {"distance_Å": 0.4, "r²SCAN": 547.3, "LDA": 544.5, "PBE0": 547.4, "ωB97M-V": 548.0, "Hartree–Fock": 551.5, "MP2": 548.3, "CCSD(T)": 548.4, "ZBL": 522.4, "Kr–C": 541.6, "Molière": 569.0}, {"distance_Å": 0.45, "r²SCAN": 402.7, "LDA": 400.2, "PBE0": 402.7, "ωB97M-V": 403.1, "Hartree–Fock": 406.2, "MP2": 403.2, "CCSD(T)": 403.2, "ZBL": 384.7, "Kr–C": 401.3, "Molière": 435.4}, {"distance_Å": 0.5, "r²SCAN": 300.7, "LDA": 298.6, "PBE0": 300.7, "ωB97M-V": 301.0, "Hartree–Fock": 303.6, "MP2": 301.2, "CCSD(T)": 301.3, "ZBL": 289.2, "Kr–C": 303.0, "Molière": 339.6}, {"distance_Å": 0.6, "r²SCAN": 176.8, "LDA": 174.9, "PBE0": 176.8, "ωB97M-V": 176.9, "Hartree–Fock": 179.2, "MP2": 177.2, "CCSD(T)": 176.9, "ZBL": 171.7, "Kr–C": 180.8, "Molière": 215.3}, {"distance_Å": 0.7, "r²SCAN": 111.0, "LDA": 109.2, "PBE0": 110.9, "ωB97M-V": 111.1, "Hartree–Fock": 113.3, "MP2": 111.4, "CCSD(T)": 111.2, "ZBL": 107.2, "Kr–C": 113.1, "Molière": 141.7}, {"distance_Å": 0.8, "r²SCAN": 72.89, "LDA": 71.2, "PBE0": 72.8, "ωB97M-V": 73.01, "Hartree–Fock": 75.14, "MP2": 73.38, "CCSD(T)": 73.23, "ZBL": 69.59, "Kr–C": 73.43, "Molière": 95.67}, {"distance_Å": 0.9, "r²SCAN": 48.83, "LDA": 47.24, "PBE0": 48.73, "ωB97M-V": 48.94, "Hartree–Fock": 50.96, "MP2": 49.34, "CCSD(T)": 49.22, "ZBL": 46.5, "Kr–C": 49.11, "Molière": 65.74}, {"distance_Å": 1.0, "r²SCAN": 32.8, "LDA": 31.35, "PBE0": 32.69, "ωB97M-V": 32.9, "Hartree–Fock": 34.7, "MP2": 33.32, "CCSD(T)": 33.18, "ZBL": 31.82, "Kr–C": 33.62, "Molière": 45.78}, {"distance_Å": 1.1, "r²SCAN": 21.98, "LDA": 20.7, "PBE0": 21.88, "ωB97M-V": 22.08, "Hartree–Fock": 23.63, "MP2": 22.52, "CCSD(T)": 22.34, "ZBL": 22.19, "Kr–C": 23.45, "Molière": 32.22}, {"distance_Å": 1.2, "r²SCAN": 14.72, "LDA": 13.61, "PBE0": 14.66, "ωB97M-V": 14.85, "Hartree–Fock": 16.16, "MP2": 15.3, "CCSD(T)": 15.08, "ZBL": 15.73, "Kr–C": 16.61, "Molière": 22.87}, {"distance_Å": 1.3, "r²SCAN": 9.909, "LDA": 8.957, "PBE0": 9.889, "ωB97M-V": 10.06, "Hartree–Fock": 11.16, "MP2": 10.52, "CCSD(T)": 10.26, "ZBL": 11.32, "Kr–C": 11.91, "Molière": 16.34}, {"distance_Å": 1.4, "r²SCAN": 6.735, "LDA": 5.921, "PBE0": 6.753, "ωB97M-V": 6.916, "Hartree–Fock": 7.837, "MP2": 7.376, "CCSD(T)": 7.083, "ZBL": 8.244, "Kr–C": 8.624, "Molière": 11.75}, {"distance_Å": 1.5, "r²SCAN": 4.636, "LDA": 3.946, "PBE0": 4.688, "ωB97M-V": 4.848, "Hartree–Fock": 5.619, "MP2": 5.296, "CCSD(T)": 4.982, "ZBL": 6.078, "Kr–C": 6.296, "Molière": 8.495}, {"distance_Å": 1.6, "r²SCAN": 3.225, "LDA": 2.645, "PBE0": 3.307, "ωB97M-V": 3.47, "Hartree–Fock": 4.113, "MP2": 3.899, "CCSD(T)": 3.571, "ZBL": 4.53, "Kr–C": 4.627, "Molière": 6.167}, {"distance_Å": 1.8, "r²SCAN": 1.529, "LDA": 1.125, "PBE0": 1.656, "ωB97M-V": 1.85, "Hartree–Fock": 2.291, "MP2": 2.226, "CCSD(T)": 1.883, "ZBL": 2.592, "Kr–C": 2.54, "Molière": 3.288}, {"distance_Å": 2.0, "r²SCAN": 0.564, "LDA": 0.258, "PBE0": 0.708, "ωB97M-V": 0.948, "Hartree–Fock": 1.244, "MP2": 1.271, "CCSD(T)": 0.922, "ZBL": 1.537, "Kr–C": 1.417, "Molière": 1.774}, {"distance_Å": 2.2, "r²SCAN": -0.019, "LDA": -0.28, "PBE0": 0.122, "ωB97M-V": 0.397, "Hartree–Fock": 0.588, "MP2": 0.682, "CCSD(T)": 0.328, "ZBL": 0.939, "Kr–C": 0.8, "Molière": 0.967}, {"distance_Å": 2.4, "r²SCAN": -0.341, "LDA": -0.578, "PBE0": -0.207, "ωB97M-V": 0.086, "Hartree–Fock": 0.201, "MP2": 0.352, "CCSD(T)": -0.007, "ZBL": 0.589, "Kr–C": 0.456, "Molière": 0.532}], "closest_approach": {"about": "The turning point of a head-on collision with that energy in the centre-of-mass frame, by interpolating each method's energies.", "values": [{"energy_eV": 1, "distance_Å": {"r²SCAN": 1.897, "LDA": 1.823, "PBE0": 1.927, "ωB97M-V": 1.986, "Hartree–Fock": 2.064, "MP2": 2.079, "CCSD(T)": 1.98, "ZBL": 2.174, "Kr–C": 2.121, "Molière": 2.189}, "formulas'_errors_in_%_of_r²SCAN's_distance": {"ZBL": 14.6, "Kr–C": 11.8, "Molière": 15.4}, "of_the_methods_but_Hartree–Fock": {"spread_in_%_of_r²SCAN's_distance": 13.5, "against_ZBL": "all stop the atoms closer together"}}, {"energy_eV": 3, "distance_Å": {"r²SCAN": 1.62, "LDA": 1.568, "PBE0": 1.628, "ωB97M-V": 1.645, "Hartree–Fock": 1.707, "MP2": 1.692, "CCSD(T)": 1.654, "ZBL": 1.746, "Kr–C": 1.744, "Molière": 1.829}, "formulas'_errors_in_%_of_r²SCAN's_distance": {"ZBL": 7.8, "Kr–C": 7.6, "Molière": 12.9}, "of_the_methods_but_Hartree–Fock": {"spread_in_%_of_r²SCAN's_distance": 7.6, "against_ZBL": "all stop the atoms closer together"}}, {"energy_eV": 10, "distance_Å": {"r²SCAN": 1.298, "LDA": 1.274, "PBE0": 1.297, "ωB97M-V": 1.302, "Hartree–Fock": 1.331, "MP2": 1.314, "CCSD(T)": 1.307, "ZBL": 1.339, "Kr–C": 1.354, "Molière": 1.45}, "formulas'_errors_in_%_of_r²SCAN's_distance": {"ZBL": 3.2, "Kr–C": 4.3, "Molière": 11.7}, "of_the_methods_but_Hartree–Fock": {"spread_in_%_of_r²SCAN's_distance": 3.1, "against_ZBL": "all stop the atoms closer together"}}, {"energy_eV": 30, "distance_Å": {"r²SCAN": 1.022, "LDA": 1.011, "PBE0": 1.021, "ωB97M-V": 1.023, "Hartree–Fock": 1.038, "MP2": 1.027, "CCSD(T)": 1.026, "ZBL": 1.016, "Kr–C": 1.031, "Molière": 1.121}, "formulas'_errors_in_%_of_r²SCAN's_distance": {"ZBL": -0.6, "Kr–C": 0.9, "Molière": 9.6}, "of_the_methods_but_Hartree–Fock": {"spread_in_%_of_r²SCAN's_distance": 1.6, "against_ZBL": "they disagree on the sign"}}, {"energy_eV": 100, "distance_Å": {"r²SCAN": 0.724, "LDA": 0.72, "PBE0": 0.724, "ωB97M-V": 0.724, "Hartree–Fock": 0.729, "MP2": 0.725, "CCSD(T)": 0.725, "ZBL": 0.716, "Kr–C": 0.728, "Molière": 0.788}, "formulas'_errors_in_%_of_r²SCAN's_distance": {"ZBL": -1.2, "Kr–C": 0.5, "Molière": 8.9}, "of_the_methods_but_Hartree–Fock": {"spread_in_%_of_r²SCAN's_distance": 0.7, "against_ZBL": "all stop the atoms farther apart"}}, {"energy_eV": 300, "distance_Å": {"r²SCAN": 0.5, "LDA": 0.4992, "PBE0": 0.5, "ωB97M-V": 0.501, "Hartree–Fock": 0.502, "MP2": 0.501, "CCSD(T)": 0.501, "ZBL": 0.4934, "Kr–C": 0.502, "Molière": 0.526}, "formulas'_errors_in_%_of_r²SCAN's_distance": {"ZBL": -1.4, "Kr–C": 0.3, "Molière": 5.2}, "of_the_methods_but_Hartree–Fock": {"spread_in_%_of_r²SCAN's_distance": 0.3, "against_ZBL": "all stop the atoms farther apart"}}, {"energy_eV": 1000, "distance_Å": {"r²SCAN": 0.3068, "LDA": 0.3063, "PBE0": 0.3068, "ωB97M-V": 0.3069, "Hartree–Fock": 0.3075, "MP2": 0.3069, "CCSD(T)": 0.307, "ZBL": 0.3057, "Kr–C": 0.3084, "Molière": 0.308}, "formulas'_errors_in_%_of_r²SCAN's_distance": {"ZBL": -0.3, "Kr–C": 0.5, "Molière": 0.4}, "of_the_methods_but_Hartree–Fock": {"spread_in_%_of_r²SCAN's_distance": 0.2, "against_ZBL": "all stop the atoms farther apart"}}, {"energy_eV": 3000, "distance_Å": {"r²SCAN": 0.1764, "LDA": 0.1763, "PBE0": 0.1764, "ωB97M-V": 0.1764, "Hartree–Fock": 0.1765, "MP2": 0.1764, "CCSD(T)": 0.1764, "ZBL": 0.1804, "Kr–C": 0.1801, "Molière": 0.1762}, "formulas'_errors_in_%_of_r²SCAN's_distance": {"ZBL": 2.3, "Kr–C": 2.1, "Molière": -0.1}, "of_the_methods_but_Hartree–Fock": {"spread_in_%_of_r²SCAN's_distance": 0.1, "against_ZBL": "all stop the atoms closer together"}}]}, "momentum_transfer_cross_section": {"about": "The classical scattering integral of 1 − cos θ over the impact area, at that energy in the centre-of-mass frame, by our own quadrature. A calculated curve counts only where it's positive, so the pair's attraction is left out. The nuclear stopping is the energy that the moving atom loses to one at rest, integrated over the impact area, and so is that area times half its loss in a head-on collision. It's for the elements' mean masses, and leaves out electronic stopping.", "values": [{"energy_eV": 100, "area_Å²": {"r²SCAN": 2.1, "LDA": 2.07, "PBE0": 2.09, "ωB97M-V": 2.09, "Hartree–Fock": 2.14, "MP2": 2.1, "CCSD(T)": 2.1, "ZBL": 2.03, "Kr–C": 2.1, "Molière": 2.49}, "formulas'_errors_in_%_of_r²SCAN's_area": {"ZBL": -3.2, "Kr–C": 0.1, "Molière": 18.7}, "nuclear_stopping": {"Li on Y": {"energy_in_the_laboratory_eV": 108, "eV_Å²": {"r²SCAN": 30.4, "ZBL": 29.4}}, "Y on Li": {"energy_in_the_laboratory_eV": 1381, "eV_Å²": {"r²SCAN": 389.0, "ZBL": 376.0}}}}, {"energy_eV": 300, "area_Å²": {"r²SCAN": 1.04, "LDA": 1.03, "PBE0": 1.04, "ωB97M-V": 1.04, "Hartree–Fock": 1.05, "MP2": 1.04, "CCSD(T)": 1.04, "ZBL": 1.01, "Kr–C": 1.05, "Molière": 1.2}, "formulas'_errors_in_%_of_r²SCAN's_area": {"ZBL": -2.6, "Kr–C": 0.8, "Molière": 15.2}, "nuclear_stopping": {"Li on Y": {"energy_in_the_laboratory_eV": 323, "eV_Å²": {"r²SCAN": 45.1, "ZBL": 43.9}}, "Y on Li": {"energy_in_the_laboratory_eV": 4143, "eV_Å²": {"r²SCAN": 578.0, "ZBL": 562.0}}}}, {"energy_eV": 1000, "area_Å²": {"r²SCAN": 0.428, "LDA": 0.427, "PBE0": 0.428, "ωB97M-V": 0.429, "Hartree–Fock": 0.431, "MP2": 0.429, "CCSD(T)": 0.429, "ZBL": 0.416, "Kr–C": 0.427, "Molière": 0.446}, "formulas'_errors_in_%_of_r²SCAN's_area": {"ZBL": -3.0, "Kr–C": -0.3, "Molière": 4.2}, "nuclear_stopping": {"Li on Y": {"energy_in_the_laboratory_eV": 1078, "eV_Å²": {"r²SCAN": 62.0, "ZBL": 60.2}}, "Y on Li": {"energy_in_the_laboratory_eV": 13811, "eV_Å²": {"r²SCAN": 795.0, "ZBL": 771.0}}}}, {"energy_eV": 3000, "area_Å²": {"r²SCAN": 0.156, "LDA": 0.156, "PBE0": 0.156, "ωB97M-V": 0.156, "Hartree–Fock": 0.156, "MP2": 0.156, "CCSD(T)": 0.156, "ZBL": 0.159, "Kr–C": 0.161, "Molière": 0.157}, "formulas'_errors_in_%_of_r²SCAN's_area": {"ZBL": 2.3, "Kr–C": 3.1, "Molière": 1.1}, "nuclear_stopping": {"Li on Y": {"energy_in_the_laboratory_eV": 3234, "eV_Å²": {"r²SCAN": 67.7, "ZBL": 69.2}}, "Y on Li": {"energy_in_the_laboratory_eV": 41432, "eV_Å²": {"r²SCAN": 867.0, "ZBL": 887.0}}}}]}, "electronic_states": {"about": "In r²SCAN. The screening is the energy as a share of the bare nuclei's repulsion. The spin is the excess of electrons with one spin over those with the other, or 2S. Where S² is well over S(S + 1), the determinant mixes several spin states, and its spin needn't be the true ground state's. Other methods' spins are given where their lowest configuration's differs. A dipole is positive if the second atom's end is. The next configuration's energy is over the lowest's, and is given only where one that was run lies within 1 eV. It has to differ in its numbers of σ, π, δ or φ electrons, or of doubly filled orbitals.", "values": [{"distance_Å": 0.1, "screening": 0.482, "electrons": "19 σ, 18 π, 5 δ", "spin": 4, "S²": 6.0, "highest_filled_level_eV": -4.04, "dipole_D": 0.31, "next_configuration_eV": 0.85, "starts_tried": 22}, {"distance_Å": 0.125, "screening": 0.417, "electrons": "19 σ, 18 π, 5 δ", "spin": 4, "S²": 6.0, "highest_filled_level_eV": -4.0, "dipole_D": 0.23, "next_configuration_eV": 0.92, "starts_tried": 23}, {"distance_Å": 0.15, "screening": 0.362, "electrons": "19 σ, 18 π, 5 δ", "spin": 4, "S²": 6.0, "highest_filled_level_eV": -4.0, "dipole_D": 0.21, "next_configuration_eV": 0.89, "starts_tried": 18}, {"distance_Å": 0.2, "screening": 0.279, "electrons": "19 σ, 18 π, 5 δ", "spin": 4, "S²": 6.0, "highest_filled_level_eV": -4.07, "dipole_D": 0.29, "next_configuration_eV": 0.76, "starts_tried": 21}, {"distance_Å": 0.25, "screening": 0.225, "electrons": "19 σ, 18 π, 5 δ", "spin": 4, "S²": 6.01, "highest_filled_level_eV": -4.15, "dipole_D": 0.41, "next_configuration_eV": 0.8, "starts_tried": 19}, {"distance_Å": 0.3, "screening": 0.187, "electrons": "19 σ, 18 π, 5 δ", "spin": 4, "S²": 6.01, "highest_filled_level_eV": -4.0, "dipole_D": 0.41, "next_configuration_eV": 0.97, "starts_tried": 18}, {"distance_Å": 0.35, "screening": 0.156, "electrons": "19 σ, 18 π, 5 δ", "spin": 4, "S²": 6.01, "highest_filled_level_eV": -3.33, "dipole_D": 0.31, "next_configuration_eV": 0.6, "starts_tried": 17}, {"distance_Å": 0.4, "screening": 0.13, "electrons": "19 σ, 18 π, 5 δ", "spin": 4, "S²": 6.01, "highest_filled_level_eV": -2.84, "dipole_D": 0.29, "spin_in_other_methods": {"LDA": 2, "ωB97M-V": 2, "MP2": 2, "CCSD(T)": 2}, "next_configuration_eV": 0.22, "starts_tried": 21}, {"distance_Å": 0.45, "screening": 0.108, "electrons": "19 σ, 19 π, 4 δ", "spin": 2, "S²": 2.01, "highest_filled_level_eV": -2.81, "dipole_D": -0.03, "spin_in_other_methods": {"Hartree–Fock": 4}, "next_configuration_eV": 0.11, "starts_tried": 21}, {"distance_Å": 0.5, "screening": 0.0892, "electrons": "19 σ, 19 π, 4 δ", "spin": 2, "S²": 2.01, "highest_filled_level_eV": -2.75, "dipole_D": 0.18, "next_configuration_eV": 0.16, "starts_tried": 21}, {"distance_Å": 0.6, "screening": 0.063, "electrons": "20 σ, 18 π, 4 δ", "spin": 2, "S²": 2.02, "highest_filled_level_eV": -3.84, "dipole_D": 2.05, "next_configuration_eV": 0.14, "starts_tried": 19}, {"distance_Å": 0.7, "screening": 0.0461, "electrons": "20 σ, 18 π, 4 δ", "spin": 2, "S²": 2.02, "highest_filled_level_eV": -3.97, "dipole_D": 2.81, "next_configuration_eV": 0.53, "starts_tried": 21}, {"distance_Å": 0.8, "screening": 0.0346, "electrons": "20 σ, 18 π, 4 δ", "spin": 2, "S²": 2.02, "highest_filled_level_eV": -4.01, "dipole_D": 3.31, "next_configuration_eV": 0.79, "starts_tried": 20}, {"distance_Å": 0.9, "screening": 0.0261, "electrons": "20 σ, 18 π, 4 δ", "spin": 2, "S²": 2.03, "highest_filled_level_eV": -3.97, "dipole_D": 3.47, "next_configuration_eV": 0.88, "starts_tried": 20}, {"distance_Å": 1.0, "screening": 0.0195, "electrons": "20 σ, 18 π, 4 δ", "spin": 2, "S²": 2.03, "highest_filled_level_eV": -3.9, "dipole_D": 3.39, "next_configuration_eV": 0.89, "starts_tried": 20}, {"distance_Å": 1.1, "screening": 0.0144, "electrons": "20 σ, 18 π, 4 δ", "spin": 2, "S²": 2.04, "highest_filled_level_eV": -3.85, "dipole_D": 3.14, "next_configuration_eV": 0.88, "starts_tried": 20}, {"distance_Å": 1.2, "screening": 0.0105, "electrons": "20 σ, 18 π, 4 δ", "spin": 2, "S²": 2.06, "highest_filled_level_eV": -3.8, "dipole_D": 2.77, "next_configuration_eV": 0.87, "starts_tried": 20}, {"distance_Å": 1.3, "screening": 0.00765, "electrons": "20 σ, 18 π, 4 δ", "spin": 2, "S²": 2.07, "highest_filled_level_eV": -3.77, "dipole_D": 2.31, "next_configuration_eV": 0.82, "starts_tried": 16}, {"distance_Å": 1.4, "screening": 0.0056, "electrons": "20 σ, 18 π, 4 δ", "spin": 2, "S²": 2.09, "highest_filled_level_eV": -3.75, "dipole_D": 1.81, "next_configuration_eV": 0.74, "starts_tried": 16}, {"distance_Å": 1.5, "screening": 0.00413, "electrons": "20 σ, 18 π, 4 δ", "spin": 2, "S²": 2.1, "highest_filled_level_eV": -3.74, "dipole_D": 1.3, "next_configuration_eV": 0.69, "starts_tried": 16}, {"distance_Å": 1.6, "screening": 0.00306, "electrons": "20 σ, 18 π, 4 δ", "spin": 2, "S²": 2.12, "highest_filled_level_eV": -3.73, "dipole_D": 0.8, "next_configuration_eV": 0.67, "starts_tried": 17}, {"distance_Å": 1.8, "screening": 0.00163, "electrons": "20 σ, 18 π, 4 δ", "spin": 2, "S²": 2.17, "highest_filled_level_eV": -3.69, "dipole_D": -0.04, "next_configuration_eV": 0.67, "starts_tried": 16}, {"distance_Å": 2.0, "screening": 0.00067, "electrons": "20 σ, 18 π, 4 δ", "spin": 2, "S²": 2.23, "highest_filled_level_eV": -3.65, "dipole_D": -0.52, "next_configuration_eV": 0.75, "starts_tried": 16}, {"distance_Å": 2.2, "screening": -2.45e-05, "electrons": "20 σ, 18 π, 4 δ", "spin": 2, "S²": 2.27, "highest_filled_level_eV": -3.49, "dipole_D": -0.8, "next_configuration_eV": 0.65, "starts_tried": 16}, {"distance_Å": 2.4, "screening": -0.000486, "electrons": "20 σ, 18 π, 4 δ", "spin": 2, "S²": 2.29, "highest_filled_level_eV": -3.2, "dipole_D": -1.03, "next_configuration_eV": 0.42, "starts_tried": 16}]}, "convergence_with_the_basis": [{"distance_Å": 0.2, "r²SCAN_eV": {"double_zeta": 2361.3, "triple_zeta": 2352.7, "quadruple_zeta": 2351.4}, "triple_over_quadruple_in_%": 0.1}, {"distance_Å": 0.5, "r²SCAN_eV": {"double_zeta": 301.3, "triple_zeta": 300.7, "quadruple_zeta": 300.6}, "triple_over_quadruple_in_%": 0.0}, {"distance_Å": 1.0, "r²SCAN_eV": {"double_zeta": 32.96, "triple_zeta": 32.8, "quadruple_zeta": 32.77}, "triple_over_quadruple_in_%": 0.1}, {"distance_Å": 1.6, "r²SCAN_eV": {"double_zeta": 3.256, "triple_zeta": 3.225, "quadruple_zeta": 3.22}, "triple_over_quadruple_in_%": 0.2}], "against_VASP": {"about": "How close VASP's PAW files can come. These are other runs than those above: r²SCAN without spin and with Fermi smearing of 0.3 eV, for the pair and its atoms, so that both codes treat spin and occupations alike. The values are free energies. VASP had its PBE-made files, a cubic box of 11 Å and the stated cutoff. Its error is against PySCF with all electrons, and includes those of its frozen cores, its overlapping spheres, its cutoff and its box, and that of PySCF's basis. The box's reached 3.5% in tests with Cs, at 3 eV. VASP's error is given as a percentage only where the all-electron repulsion is over 3 eV. A null is a run that didn't converge or finish, as VASP's may not where its spheres overlap far.", "values": [{"distance_Å": 0.6, "all_electrons_eV": 177.1, "VASP_eV": {"Li and Y_sv at 400 eV": 83.69, "Li_sv and Y_sv at 500 eV": 109.9, "Li_AE_GW and Y_sv_GW at 900 eV": 194.3}, "error_in_%": {"Li and Y_sv at 400 eV": -52.8, "Li_sv and Y_sv at 500 eV": -38.0, "Li_AE_GW and Y_sv_GW at 900 eV": 9.7}}, {"distance_Å": 0.7, "all_electrons_eV": 111.5, "VASP_eV": {"Li and Y_sv at 400 eV": 54.65, "Li_sv and Y_sv at 500 eV": 86.05, "Li_AE_GW and Y_sv_GW at 900 eV": 120.9}, "error_in_%": {"Li and Y_sv at 400 eV": -51.0, "Li_sv and Y_sv at 500 eV": -22.8, "Li_AE_GW and Y_sv_GW at 900 eV": 8.4}}, {"distance_Å": 0.8, "all_electrons_eV": 73.52, "VASP_eV": {"Li and Y_sv at 400 eV": 36.69, "Li_sv and Y_sv at 500 eV": 36.77, "Li_AE_GW and Y_sv_GW at 900 eV": 76.88}, "error_in_%": {"Li and Y_sv at 400 eV": -50.1, "Li_sv and Y_sv at 500 eV": -50.0, "Li_AE_GW and Y_sv_GW at 900 eV": 4.6}}, {"distance_Å": 0.9, "all_electrons_eV": 49.46, "VASP_eV": {"Li and Y_sv at 400 eV": 26.44, "Li_sv and Y_sv at 500 eV": 3.207, "Li_AE_GW and Y_sv_GW at 900 eV": 50.32}, "error_in_%": {"Li and Y_sv at 400 eV": -46.6, "Li_sv and Y_sv at 500 eV": -93.5, "Li_AE_GW and Y_sv_GW at 900 eV": 1.7}}, {"distance_Å": 1.0, "all_electrons_eV": 33.41, "VASP_eV": {"Li and Y_sv at 400 eV": 20.64, "Li_sv and Y_sv at 500 eV": -16.93, "Li_AE_GW and Y_sv_GW at 900 eV": 33.54}, "error_in_%": {"Li and Y_sv at 400 eV": -38.2, "Li_sv and Y_sv at 500 eV": -150.7, "Li_AE_GW and Y_sv_GW at 900 eV": 0.4}}, {"distance_Å": 1.1, "all_electrons_eV": 22.57, "VASP_eV": {"Li and Y_sv at 400 eV": 16.46, "Li_sv and Y_sv at 500 eV": -5.698, "Li_AE_GW and Y_sv_GW at 900 eV": 22.53}, "error_in_%": {"Li and Y_sv at 400 eV": -27.1, "Li_sv and Y_sv at 500 eV": -125.2, "Li_AE_GW and Y_sv_GW at 900 eV": -0.2}}, {"distance_Å": 1.2, "all_electrons_eV": 15.3, "VASP_eV": {"Li and Y_sv at 400 eV": 12.71, "Li_sv and Y_sv at 500 eV": 17.74, "Li_AE_GW and Y_sv_GW at 900 eV": 15.28}, "error_in_%": {"Li and Y_sv at 400 eV": -16.9, "Li_sv and Y_sv at 500 eV": 16.0, "Li_AE_GW and Y_sv_GW at 900 eV": -0.1}}, {"distance_Å": 1.3, "all_electrons_eV": 10.46, "VASP_eV": {"Li and Y_sv at 400 eV": 9.541, "Li_sv and Y_sv at 500 eV": 13.01, "Li_AE_GW and Y_sv_GW at 900 eV": 10.48}, "error_in_%": {"Li and Y_sv at 400 eV": -8.8, "Li_sv and Y_sv at 500 eV": 24.4, "Li_AE_GW and Y_sv_GW at 900 eV": 0.2}}, {"distance_Å": 1.4, "all_electrons_eV": 7.268, "VASP_eV": {"Li and Y_sv at 400 eV": 7.077, "Li_sv and Y_sv at 500 eV": 8.571, "Li_AE_GW and Y_sv_GW at 900 eV": 7.306}, "error_in_%": {"Li and Y_sv at 400 eV": -2.6, "Li_sv and Y_sv at 500 eV": 17.9, "Li_AE_GW and Y_sv_GW at 900 eV": 0.5}}, {"distance_Å": 1.5, "all_electrons_eV": 5.157, "VASP_eV": {"Li and Y_sv at 400 eV": 5.234, "Li_sv and Y_sv at 500 eV": 5.737, "Li_AE_GW and Y_sv_GW at 900 eV": 5.19}, "error_in_%": {"Li and Y_sv at 400 eV": 1.5, "Li_sv and Y_sv at 500 eV": 11.3, "Li_AE_GW and Y_sv_GW at 900 eV": 0.6}}, {"distance_Å": 1.6, "all_electrons_eV": 3.74, "VASP_eV": {"Li and Y_sv at 400 eV": 3.876, "Li_sv and Y_sv at 500 eV": 3.959, "Li_AE_GW and Y_sv_GW at 900 eV": 3.763}, "error_in_%": {"Li and Y_sv at 400 eV": 3.6, "Li_sv and Y_sv at 500 eV": 5.8, "Li_AE_GW and Y_sv_GW at 900 eV": 0.6}}, {"distance_Å": 1.8, "all_electrons_eV": 2.041, "VASP_eV": {"Li and Y_sv at 400 eV": 2.127, "Li_sv and Y_sv at 500 eV": 2.046, "Li_AE_GW and Y_sv_GW at 900 eV": 2.054}}]}, "notes_on_the_results": {"doubts": ["At 1.3, 1.4, 1.5, 1.6 Å a coupled-cluster amplitude is over 0.25, so one determinant describes the pair poorly, and MP2 and CCSD(T) are less sure there."]}, "run_times": ["a free atom's levels in PySCF, in r²SCAN and then Hartree–Fock, to choose its frozen core, 2 runs (1 atoms): 3 to 4 s each on 16 vCPUs (AMD EPYC).", "all-electron runs of a free atom in PySCF: a search of its configurations in r²SCAN, and then LDA, PBE0, ωB97M-V, Hartree–Fock, MP2 and CCSD(T), 2 runs (1 atoms): 7 to 431 s each on 16 vCPUs (AMD EPYC).", "all-electron runs of the pair at each distance in PySCF: a search of its configurations in r²SCAN, and then LDA, PBE0, ωB97M-V, Hartree–Fock, MP2 and CCSD(T) (2 atoms): 4,740 s on 16 vCPUs (AMD EPYC).", "a search of the pair's configurations, in all-electron Hartree–Fock in PySCF (2 atoms): 551 s on 16 vCPUs (AMD EPYC).", "all-electron runs of a free atom in PySCF, from each high-spin filling of its s and d orbitals: r²SCAN, LDA, PBE0, ωB97M-V, Hartree–Fock, MP2 and CCSD(T) (1 atoms): 219 s on 16 vCPUs (AMD EPYC).", "all-electron r²SCAN single points without spin in PySCF, of the pair and its atoms (2 atoms): 67 s on 16 vCPUs (AMD EPYC)."]}